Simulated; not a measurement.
{"series": "A free film of cubic (fluorite, Fm-3m) CeO2 with (100) faces, at its crystal's own lattice, bare", "what_changes": "the thickness", "about": "These values are gathered from the members' own records, and the series may have further members that aren't given here. A pair of members is compared in the methods that have both. The methods disagree on it if two put it in opposite orders, each by more than any stated margin, and it's otherwise too close to tell if one is within that margin. Signs are counted likewise. A percentage is null where the mean size is within the margin. Agreement between methods doesn't show that they're right.", "quantities": [{"quantity": "the mean surface energy of its two faces, in J/m²", "methods_and_checks": ["Single points, in VASP unless another code is named, on r²SCAN+rVV10 structures that the learned potential PET-MAD searched, at 0 K with static nuclei. One-shot HSE06 is HSE06's energy and levels on r²SCAN+rVV10's orbitals, without self-consistency. r²SCAN+rVV10's bare surface energies, as means over Wulff shapes, against 17 measured on oxides, nearly all by calorimetry on powders: 28% off on average (our mark is 25%), and 7 are too large in size; the changes between them are 79% off (mark 50%), and 37 of 49 go the right way. This missed our marks. The measurements disagree too: monoclinic ZrO2 has 3.45 J/m² by its heat of solution (Radha et al., 2009), and 1.93 by that of adsorbing water (Drazin and Castro, 2015). r²SCAN+rVV10's shifts of the outer atoms, against 18 from diffraction on TiO2, Al2O3, MgO and ZnO: 64% off on average (our mark is 40%), and 12 are too large in size; 16 of 18 have the right sign. This missed our marks. A search with twice the effort, from another seed, found a lower form, by over 0.02 J/m², in 0 of 40 bare films that keep their phase. The largest gain was 0.00 J/m², or 0% of their mean surface energy. The records give the forms so found, but a film with no such start may have missed as much."], "members": [{"member": "2 layers", "note": "A film that we count as having left this phase is 0.26 J/m² lower in r²SCAN+rVV10. Any faces with which it leaves its phase are passed over, so its faces needn't be those that it has at other thicknesses.", "r²SCAN+rVV10": 1.971, "r²SCAN": 1.758, "PBEsol": 1.696, "LDA": 1.933, "one-shot HSE06": 1.673, "HSE06": 1.694}, {"member": "3 layers", "r²SCAN+rVV10": 1.834, "r²SCAN": 1.596, "PBEsol": 1.565, "LDA": 1.837, "one-shot HSE06": 1.405, "HSE06": 1.425}, {"member": "4 layers", "r²SCAN+rVV10": 1.885, "r²SCAN": 1.642, "PBEsol": 1.61, "LDA": 1.885, "one-shot HSE06": 1.463, "HSE06": 1.485}, {"member": "5 layers", "r²SCAN+rVV10": 1.908, "r²SCAN": 1.663, "PBEsol": 1.629, "LDA": 1.903, "one-shot HSE06": 1.493, "HSE06": 1.516}, {"member": "6 layers", "r²SCAN+rVV10": 1.919, "r²SCAN": 1.673, "PBEsol": 1.639, "LDA": 1.913, "one-shot HSE06": 1.51, "HSE06": 1.532}, {"member": "7 layers", "r²SCAN+rVV10": 1.924, "r²SCAN": 1.678, "PBEsol": 1.642, "LDA": 1.916, "one-shot HSE06": 1.516, "HSE06": 1.54}, {"member": "8 layers", "r²SCAN+rVV10": 1.927, "r²SCAN": 1.681, "PBEsol": 1.643, "LDA": 1.917, "one-shot HSE06": 1.523, "HSE06": 1.546}], "agreement": {"margin": 0.02, "all methods": {"on_each_member's_sign": {"agree": 7, "disagree": 0}, "on_each_pair's_order": {"agree": 11, "disagree": 0, "too_close_to_tell": 10}}, "r²SCAN against r²SCAN+rVV10": {"on_each_member's_sign": {"agree": 7, "disagree": 0}, "on_each_pair's_order": {"agree": 15, "disagree": 0, "too_close_to_tell": 6}, "mean_difference": -0.24, "mean_absolute_difference_as_percent_of_the_mean_size": 12.5, "mean_absolute_difference_in_changes_between_members_as_percent_of_their_mean_size": 23.1}, "PBEsol against r²SCAN+rVV10": {"on_each_member's_sign": {"agree": 7, "disagree": 0}, "on_each_pair's_order": {"agree": 14, "disagree": 0, "too_close_to_tell": 7}, "mean_difference": -0.278, "mean_absolute_difference_as_percent_of_the_mean_size": 14.5, "mean_absolute_difference_in_changes_between_members_as_percent_of_their_mean_size": 12.5}, "LDA against r²SCAN+rVV10": {"on_each_member's_sign": {"agree": 7, "disagree": 0}, "on_each_pair's_order": {"agree": 11, "disagree": 0, "too_close_to_tell": 10}, "mean_difference": -0.00914, "mean_absolute_difference_as_percent_of_the_mean_size": 0.5, "mean_absolute_difference_in_changes_between_members_as_percent_of_their_mean_size": 28.6}, "one-shot HSE06 against r²SCAN+rVV10": {"on_each_member's_sign": {"agree": 7, "disagree": 0}, "on_each_pair's_order": {"agree": 15, "disagree": 0, "too_close_to_tell": 6}, "mean_difference": -0.398, "mean_absolute_difference_as_percent_of_the_mean_size": 20.8, "mean_absolute_difference_in_changes_between_members_as_percent_of_their_mean_size": 85.3}, "HSE06 against r²SCAN+rVV10": {"on_each_member's_sign": {"agree": 7, "disagree": 0}, "on_each_pair's_order": {"agree": 15, "disagree": 0, "too_close_to_tell": 6}, "mean_difference": -0.376, "mean_absolute_difference_as_percent_of_the_mean_size": 19.7, "mean_absolute_difference_in_changes_between_members_as_percent_of_their_mean_size": 86.5}}}, {"quantity": "the film's energy over the compound's usual crystal, in meV per cation", "methods_and_checks": ["Single points, in VASP unless another code is named, on r²SCAN+rVV10 structures that the learned potential PET-MAD searched, at 0 K with static nuclei. One-shot HSE06 is HSE06's energy and levels on r²SCAN+rVV10's orbitals, without self-consistency. r²SCAN+rVV10's bare surface energies, as means over Wulff shapes, against 17 measured on oxides, nearly all by calorimetry on powders: 28% off on average (our mark is 25%), and 7 are too large in size; the changes between them are 79% off (mark 50%), and 37 of 49 go the right way. This missed our marks. The measurements disagree too: monoclinic ZrO2 has 3.45 J/m² by its heat of solution (Radha et al., 2009), and 1.93 by that of adsorbing water (Drazin and Castro, 2015). r²SCAN+rVV10's shifts of the outer atoms, against 18 from diffraction on TiO2, Al2O3, MgO and ZnO: 64% off on average (our mark is 40%), and 12 are too large in size; 16 of 18 have the right sign. This missed our marks. A search with twice the effort, from another seed, found a lower form, by over 0.02 J/m², in 0 of 40 bare films that keep their phase. The largest gain was 0.00 J/m², or 0% of their mean surface energy. The records give the forms so found, but a film with no such start may have missed as much."], "members": [{"member": "2 layers", "note": "A film that we count as having left this phase is 0.26 J/m² lower in r²SCAN+rVV10. Any faces with which it leaves its phase are passed over, so its faces needn't be those that it has at other thicknesses.", "r²SCAN+rVV10": 1811.9, "r²SCAN": 1616.1, "PBEsol": 1559.2, "LDA": 1776.5, "one-shot HSE06": 1537.9, "HSE06": 1557.0}, {"member": "3 layers", "r²SCAN+rVV10": 1124.0, "r²SCAN": 977.6, "PBEsol": 958.8, "LDA": 1125.7, "one-shot HSE06": 860.9, "HSE06": 873.2}, {"member": "4 layers", "r²SCAN+rVV10": 866.4, "r²SCAN": 754.5, "PBEsol": 740.0, "LDA": 866.2, "one-shot HSE06": 672.3, "HSE06": 682.2}, {"member": "5 layers", "r²SCAN+rVV10": 701.5, "r²SCAN": 611.5, "PBEsol": 599.0, "LDA": 699.7, "one-shot HSE06": 548.8, "HSE06": 557.2}, {"member": "6 layers", "r²SCAN+rVV10": 588.0, "r²SCAN": 512.7, "PBEsol": 502.0, "LDA": 586.0, "one-shot HSE06": 462.6, "HSE06": 469.5}, {"member": "7 layers", "r²SCAN+rVV10": 505.2, "r²SCAN": 440.7, "PBEsol": 431.2, "LDA": 503.0, "one-shot HSE06": 398.2, "HSE06": 404.5}, {"member": "8 layers", "r²SCAN+rVV10": 442.8, "r²SCAN": 386.3, "PBEsol": 377.6, "LDA": 440.4, "one-shot HSE06": 349.9, "HSE06": 355.2}], "agreement": {"margin": 3.0, "all methods": {"on_each_member's_sign": {"agree": 7, "disagree": 0}, "on_each_pair's_order": {"agree": 21, "disagree": 0}}, "r²SCAN against r²SCAN+rVV10": {"on_each_member's_sign": {"agree": 7, "disagree": 0}, "on_each_pair's_order": {"agree": 21, "disagree": 0}, "mean_difference": -106.0, "mean_absolute_difference_as_percent_of_the_mean_size": 12.3, "mean_absolute_difference_in_changes_between_members_as_percent_of_their_mean_size": 11.0}, "PBEsol against r²SCAN+rVV10": {"on_each_member's_sign": {"agree": 7, "disagree": 0}, "on_each_pair's_order": {"agree": 21, "disagree": 0}, "mean_difference": -125.0, "mean_absolute_difference_as_percent_of_the_mean_size": 14.4, "mean_absolute_difference_in_changes_between_members_as_percent_of_their_mean_size": 14.0}, "LDA against r²SCAN+rVV10": {"on_each_member's_sign": {"agree": 7, "disagree": 0}, "on_each_pair's_order": {"agree": 21, "disagree": 0}, "mean_difference": -6.04, "mean_absolute_difference_as_percent_of_the_mean_size": 0.8, "mean_absolute_difference_in_changes_between_members_as_percent_of_their_mean_size": 2.1}, "one-shot HSE06 against r²SCAN+rVV10": {"on_each_member's_sign": {"agree": 7, "disagree": 0}, "on_each_pair's_order": {"agree": 21, "disagree": 0}, "mean_difference": -173.0, "mean_absolute_difference_as_percent_of_the_mean_size": 20.0, "mean_absolute_difference_in_changes_between_members_as_percent_of_their_mean_size": 16.4}, "HSE06 against r²SCAN+rVV10": {"on_each_member's_sign": {"agree": 7, "disagree": 0}, "on_each_pair's_order": {"agree": 21, "disagree": 0}, "mean_difference": -163.0, "mean_absolute_difference_as_percent_of_the_mean_size": 18.9, "mean_absolute_difference_in_changes_between_members_as_percent_of_their_mean_size": 15.4}}}, {"quantity": "the film's gap, in eV", "methods_and_checks": ["Single points, in VASP unless another code is named, on r²SCAN+rVV10 structures that the learned potential PET-MAD searched, at 0 K with static nuclei. One-shot HSE06 is HSE06's energy and levels on r²SCAN+rVV10's orbitals, without self-consistency. The crystals' ionisation energies in HSE06, one-shot or self-consistent, against 9 from photoemission on oxides and GaN: 7% off on average (our mark is 10%), and 3 are too large in size; the changes between them are 71% off (mark 50%), and 24 of 27 go the right way. This missed our marks. A search with twice the effort, from another seed, found a lower form, by over 0.02 J/m², in 0 of 40 bare films that keep their phase. The largest gain was 0.00 J/m², or 0% of their mean surface energy. The records give the forms so found, but a film with no such start may have missed as much. One-shot gaps are wider than self-consistent ones by 10% in TiO2, 32% in CeO2, and within 5% of them in our other compounds that had both."], "members": [{"member": "2 layers", "note": "A film that we count as having left this phase is 0.26 J/m² lower in r²SCAN+rVV10. Any faces with which it leaves its phase are passed over, so its faces needn't be those that it has at other thicknesses.", "r²SCAN+rVV10": 2.05, "one-shot HSE06": 4.44, "HSE06": 3.46}, {"member": "3 layers", "r²SCAN+rVV10": 1.9, "one-shot HSE06": 4.28, "HSE06": 3.29}, {"member": "4 layers", "r²SCAN+rVV10": 1.89, "one-shot HSE06": 4.19, "HSE06": 3.19}, {"member": "5 layers", "r²SCAN+rVV10": 1.9, "one-shot HSE06": 4.18, "HSE06": 3.18}, {"member": "6 layers", "r²SCAN+rVV10": 1.87, "one-shot HSE06": 4.16, "HSE06": 3.15}, {"member": "7 layers", "r²SCAN+rVV10": 1.86, "one-shot HSE06": 4.14, "HSE06": 3.13}, {"member": "8 layers", "r²SCAN+rVV10": 1.86, "one-shot HSE06": 4.14, "HSE06": 3.12}], "agreement": {"margin": 0.05, "all methods": {"on_each_member's_sign": {"agree": 7, "disagree": 0}, "on_each_pair's_order": {"agree": 6, "disagree": 0, "too_close_to_tell": 15}}, "one-shot HSE06 against r²SCAN+rVV10": {"on_each_member's_sign": {"agree": 7, "disagree": 0}, "on_each_pair's_order": {"agree": 6, "disagree": 0, "too_close_to_tell": 15}, "mean_difference": 2.31, "mean_absolute_difference_as_percent_of_the_mean_size": 121.5, "mean_absolute_difference_in_changes_between_members_as_percent_of_their_mean_size": 80.9}, "HSE06 against r²SCAN+rVV10": {"on_each_member's_sign": {"agree": 7, "disagree": 0}, "on_each_pair's_order": {"agree": 6, "disagree": 0, "too_close_to_tell": 15}, "mean_difference": 1.31, "mean_absolute_difference_as_percent_of_the_mean_size": 68.9, "mean_absolute_difference_in_changes_between_members_as_percent_of_their_mean_size": 104.4}}}, {"quantity": "the crystal's ionisation energy through the film's faces, as their mean, in eV", "methods_and_checks": ["Single points, in VASP unless another code is named, on r²SCAN+rVV10 structures that the learned potential PET-MAD searched, at 0 K with static nuclei. One-shot HSE06 is HSE06's energy and levels on r²SCAN+rVV10's orbitals, without self-consistency. The crystals' ionisation energies in HSE06, one-shot or self-consistent, against 9 from photoemission on oxides and GaN: 7% off on average (our mark is 10%), and 3 are too large in size; the changes between them are 71% off (mark 50%), and 24 of 27 go the right way. This missed our marks. A search with twice the effort, from another seed, found a lower form, by over 0.02 J/m², in 0 of 40 bare films that keep their phase. The largest gain was 0.00 J/m², or 0% of their mean surface energy. The records give the forms so found, but a film with no such start may have missed as much. One-shot gaps are wider than self-consistent ones by 10% in TiO2, 32% in CeO2, and within 5% of them in our other compounds that had both."], "members": [{"member": "2 layers", "note": "A film that we count as having left this phase is 0.26 J/m² lower in r²SCAN+rVV10. Any faces with which it leaves its phase are passed over, so its faces needn't be those that it has at other thicknesses.", "r²SCAN+rVV10": 6.64, "one-shot HSE06": 7.2, "HSE06": 7.25}, {"member": "3 layers", "r²SCAN+rVV10": 7.48, "one-shot HSE06": 8.03, "HSE06": 8.19}, {"member": "4 layers", "r²SCAN+rVV10": 7.54, "one-shot HSE06": 8.09, "HSE06": 8.26}, {"member": "5 layers", "r²SCAN+rVV10": 7.56, "one-shot HSE06": 8.12, "HSE06": 8.29}, {"member": "6 layers", "r²SCAN+rVV10": 7.57, "one-shot HSE06": 8.13, "HSE06": 8.3}, {"member": "7 layers", "r²SCAN+rVV10": 7.57, "one-shot HSE06": 8.14, "HSE06": 8.3}, {"member": "8 layers", "r²SCAN+rVV10": 7.56, "one-shot HSE06": 8.13, "HSE06": 8.3}], "agreement": {"margin": 0.05, "all methods": {"on_each_member's_sign": {"agree": 7, "disagree": 0}, "on_each_pair's_order": {"agree": 11, "disagree": 0, "too_close_to_tell": 10}}, "one-shot HSE06 against r²SCAN+rVV10": {"on_each_member's_sign": {"agree": 7, "disagree": 0}, "on_each_pair's_order": {"agree": 11, "disagree": 0, "too_close_to_tell": 10}, "mean_difference": 0.56, "mean_absolute_difference_as_percent_of_the_mean_size": 7.6, "mean_absolute_difference_in_changes_between_members_as_percent_of_their_mean_size": 3.3}, "HSE06 against r²SCAN+rVV10": {"on_each_member's_sign": {"agree": 7, "disagree": 0}, "on_each_pair's_order": {"agree": 11, "disagree": 0, "too_close_to_tell": 10}, "mean_difference": 0.71, "mean_absolute_difference_as_percent_of_the_mean_size": 9.6, "mean_absolute_difference_in_changes_between_members_as_percent_of_their_mean_size": 14.7}}}, {"quantity": "the mean surface stress, in N/m", "methods_and_checks": ["Single points, in VASP unless another code is named, on r²SCAN+rVV10 structures that the learned potential PET-MAD searched, at 0 K with static nuclei. One-shot HSE06 is HSE06's energy and levels on r²SCAN+rVV10's orbitals, without self-consistency. It hasn't been checked against measurements. A search with twice the effort, from another seed, found a lower form, by over 0.02 J/m², in 0 of 40 bare films that keep their phase. The largest gain was 0.00 J/m², or 0% of their mean surface energy. The records give the forms so found, but a film with no such start may have missed as much."], "members": [{"member": "2 layers", "note": "A film that we count as having left this phase is 0.26 J/m² lower in r²SCAN+rVV10. Any faces with which it leaves its phase are passed over, so its faces needn't be those that it has at other thicknesses.", "r²SCAN+rVV10": 0.88}, {"member": "3 layers", "r²SCAN+rVV10": 0.84}, {"member": "4 layers", "r²SCAN+rVV10": 1.17}, {"member": "5 layers", "r²SCAN+rVV10": 1.32}, {"member": "6 layers", "r²SCAN+rVV10": 1.44}, {"member": "7 layers", "r²SCAN+rVV10": 1.48}, {"member": "8 layers", "r²SCAN+rVV10": 1.53}]}]}